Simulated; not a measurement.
{"material": "RuO₂ on AlGaN₂(0001)", "family": "contacts to nitride semiconductors", "design": {"semiconductor": "AlGaN2", "face": "(0001)", "contact": "RuO2"}, "name": "RuO₂ on AlGaN₂(0001)", "semiconductor": "AlGaN2", "semiconductor_face": "(0001)", "contact": "RuO2", "contact_structure": "rutile type", "contact_space_group": "P4_2/mnm", "spin": "none, so any magnetic order is left out", "terminating_element": null, "segregated_element": null, "method": "Periodic cells of alternating semiconductor and contact, each with two interfaces and its own orientation of the contact, which takes the strain. The learned potential PET-MAD chose each cell's endings and arrangement. Our DFT code then relaxed all but the semiconductor's middle in r²SCAN (PAW, 480 eV). A barrier joins r²SCAN's Fermi level to the bulk's HSE06 band edges through the electrostatic potential in that middle, with spin–orbit coupling in the valence edge. It is the named face's, and the interface energy is the mean of that face's and the opposite one's. The interface energy is against the bulk semiconductor and the strained contact, whose strain energy is the learned potential's, at the chemical potentials given, which are in the middle of any range that is left free, and against the pure element for any added atoms. That with no reservoir has each cell at the potentials that favour it least, of those that the two crystals allow with the difference between the two mixed elements held as given. A relaxation has settled once its forces are under 0.12 eV/Å and the next step promises under 0.03 eV, or once they are under 0.35 eV/Å and two steps have gained under 0.03 eV.", "check_against_measurements": {"summary": "This method failed its comparison with measurements on such contacts. Against published electron barriers of 13 contacts on GaN and AlN, it was 1.16 eV off (root mean square), though studies of n-type and p-type layers differ by more than that among themselves. Within one study, the difference between two contacts was 1.00 eV off, which is worse than the 0.42 eV of predicting none. AlGaN₂, BN, most compounds and interface energies are unchecked. That comparison came before the search was made to favour stoichiometric faces, and a rerun of most of its cases was still worse than predicting none. The calculated gaps of GaN and AlN are 3.15 and 5.61 eV, against a measured 3.43 (Liu et al., MRS Proceedings) and 6.02 (Physical Review B 82, 075208, 2010). So these values are this method's, and aren't known to be a real contact's.", "properties": {}}, "notes": ["across this face the ordered alloy is a stack of pure planes, and each face is tried with only three of its four endings, so which parent compound's layer the contact meets, and a surplus of up to a plane, needn't be a preference", "on this polar face the barrier is rough, as the potential's slope in the semiconductor's middle is followed in a straight line to the face", "every interface is clean and at 0 K; the search lets the outer 3 to 4 Å of each crystal mix, which for a reactive metal can take up most or all of the contact, as that may be only 11 Å thick", "the search is short and can miss the lowest arrangement, and the barriers have no image lowering or band bending", "the k-mesh is shifted to leave out the zone's centre, so states at a band's very edge aren't sampled; a negative barrier means that the Fermi level lies in the band, and its size is rough", "VASP supplied the band edges' small steps from the k-mesh to the true extrema, and the spin–orbit shift", "the two mixed elements' chemical potentials differ as the energies of formation of AlN and GaN do, or as nearly as the contact allows", "in choosing the cells, any more or less N than a stoichiometric face has was priced at whichever end of the semiconductor's range of chemical potentials favours it least", "AlGaN₂ is an ordered crystal, which stands for the alloy with equal parts", "the search could add or remove outer atoms, so the element that meets the contact needn't be the one that usually ends this face"], "caution": "Some of these results are doubtful; see the notes after them.", "electron_barrier_eV": 2.0, "hole_barrier_eV": 2.18, "hse06_band_gap_eV": 4.18, "interface_energy_J_per_m2": -2.02, "interface_energy_with_no_reservoir_J_per_m2": -0.03, "values_are": "means over the cells", "cells_without_a_result": 0, "barrier_standard_error_eV": 0.44, "barrier_standard_error_is": "from these cells' scatter", "chemical_potentials_against_the_elements_eV": {"Al": -2.6, "Ga": -0.65, "N": -0.65, "Ru": -1.77, "O": -0.89}, "cells": [{"contact_face": "(101)", "contact_strains_percent": [-0.1, -6.4], "area_angstrom2": 68.5, "formula": "Al41Ga40N72O61Ru24", "electron_barrier_eV": 2.73, "hole_barrier_eV": 1.45, "interface_energy_J_per_m2": -2.17, "rough_electron_barrier_at_the_opposite_face_eV": 2.43, "k_mesh": [6, 2, 1], "largest_force_eV_per_angstrom": 0.108, "relaxation_settled": true, "thickest_mixed_layer_angstrom": 3.5, "contact_atoms": 85, "contact_atoms_over_3.6_angstrom_from_the_semiconductors": 36, "structure_from_the_learned_potential": {"lattice_angstrom": [[0.0, 5.448, 0.0], [-12.582, 0.0, 0.0], [-4.3, -0.869, 36.81]], "species": ["O", "O", "O", "O", "O", "O", "Ru", "Ru", "Ru", "Ru", "Ru", "Ru", "N", "O", "O", "O", "O", "O", "O", "O", "O", "O", "Al", "Al", "Al", "O", "O", "Al", "O", "O", "Al", "Al", "Al", "Al", "N", "N", "N", "N", "N", "N", "N", "N", "Ga", "Ga", "Ga", "Ga", "Ga", "Ga", "Ga", "Ga", "N", "N", "N", "N", "N", "N", "N", "N", "Al", "Al", "Al", "Al", "Al", "Al", "Al", "Al", "N", "N", "N", "N", "N", "N", "N", "N", "Ga", "Ga", "Ga", "Ga", "Ga", "Ga", "Ga", "Ga", "N", "N", "N", "N", "N", "N", "N", "N", "Al", "Al", "Al", "Al", "Al", "Al", "Al", "Al", "N", "N", "N", "N", "N", "N", "N", "N", "Ga", "Ga", "Ga", "Ga", "Ga", "Ga", "Ga", "Ga", "N", "N", "N", "N", "N", "N", "N", "N", "Al", "Al", "Al", "Al", "Al", "Al", "Al", "Al", "N", "N", "N", "N", "N", "N", "N", "N", "Ga", "Ga", "Ga", "Ga", "Ga", "Ga", "Ga", "Ga", "N", "N", "N", "N", "N", "N", "N", "N", "Al", "Al", "Al", "Al", "Al", "Al", "Al", "Al", "O", "N", "N", "N", "N", "N", "N", "N", "Ga", "Ga", "Ga", "Ga", "Ga", "Ga", "Ga", "Ga", "O", "O", "O", "O", "O", "O", "O", "O", "O", "O", "O", "Al", "Ru", "Ru", "Ru", "Ru", "Ru", "Ru", "O", "O", "O", "O", "O", "O", "O", "O", "O", "O", "O", "O", "Ru", "Ru", "Ru", "Ru", "Ru", "Ru", "O", "O", "O", "O", "O", "O", "O", "O", "O", "O", "O", "O", "Ru", "Ru", "Ru", "Ru", "Ru", "Ru", "O", "O", "O", "O", "O", "O"], "cartesian_positions_angstrom": [[-0.897, 2.431, -16.291], [-4.829, 5.066, -16.15], [-9.39, 2.418, -16.08], [-0.606, 5.083, -16.112], [-5.295, 2.381, -16.042], [-9.041, 5.169, -15.983], [-12.408, 1.242, -15.366], [-10.321, 3.903, -15.313], [-6.08, 3.968, -15.223], [-1.92, 3.844, -15.324], [-3.952, 1.175, -15.234], [-8.142, 1.287, -15.18], [-2.986, 2.568, -14.831], [-11.499, 2.654, -14.508], [-6.714, 0.232, -14.417], [-7.352, 2.868, -14.313], [-2.838, 5.277, -14.371], [-8.961, 1.496, -13.231], [-5.33, 3.959, -13.206], [-9.926, 3.865, -13.103], [-4.57, 1.076, -12.922], [-11.297, 0.761, -12.796], [-8.223, 3.041, -12.692], [-6.194, 5.398, -12.62], [-11.162, 2.622, -12.644], [-0.177, 3.658, -12.642], [-1.466, 0.962, -12.608], [-3.076, 5.4, -12.552], [-2.901, 3.561, -12.475], [-7.831, 4.751, -12.444], [-9.507, 0.046, -12.407], [-4.48, 2.759, -12.318], [-0.084, 5.372, -12.138], [-1.498, 2.657, -12.048], [-7.896, 2.702, -10.741], [-6.196, 0.054, -10.647], [-11.031, 2.695, -10.648], [-3.132, 0.024, -10.571], [-9.512, 0.009, -10.524], [-4.712, 2.744, -10.492], [-0.022, 5.415, -10.326], [-1.546, 2.693, -10.242], [-7.833, 4.56, -10.077], [-6.334, 1.838, -9.955], [-9.436, 1.829, -9.927], [-4.707, 4.582, -9.867], [-10.994, 4.476, -9.826], [-3.178, 1.782, -9.764], [-12.506, 1.8, -9.732], [-1.63, 4.553, -9.727], [-7.85, 4.542, -8.012], [-6.307, 1.826, -7.966], [-9.432, 1.826, -7.948], [-4.718, 4.548, -7.907], [-10.999, 4.512, -7.876], [-3.165, 1.802, -7.835], [-12.55, 1.809, -7.809], [-1.593, 4.548, -7.803], [-9.408, 5.445, -7.38], [-6.31, 0.009, -7.376], [-7.863, 2.746, -7.379], [-4.748, 2.729, -7.331], [-1.574, 2.713, -7.287], [-12.567, 5.43, -7.282], [-10.977, 2.716, -7.278], [-3.17, 5.444, -7.257], [-9.426, 0.004, -5.463], [-10.994, 2.721, -5.399], [-6.301, 5.454, -5.462], [-7.864, 2.732, -5.464], [-3.158, 5.445, -5.384], [-4.734, 2.728, -5.433], [0.007, -0.009, -5.398], [-1.575, 2.716, -5.401], [-10.99, 4.543, -4.759], [-12.576, 1.813, -4.752], [-7.863, 4.542, -4.777], [-9.419, 1.811, -4.766], [-4.74, 4.541, -4.759], [-6.302, 1.816, -4.774], [-1.574, 4.536, -4.749], [-3.159, 1.822, -4.753], [-11.009, 4.54, -2.798], [-12.582, 1.816, -2.798], [-7.864, 4.54, -2.798], [-9.436, 1.816, -2.798], [-4.718, 4.54, -2.798], [-6.291, 1.816, -2.798], [-1.573, 4.54, -2.798], [-3.145, 1.816, -2.798], [-9.436, 0.0, -2.226], [-11.009, 2.724, -2.226], [-6.291, 5.448, -2.226], [-7.864, 2.724, -2.226], [-3.145, 5.448, -2.226], [-4.718, 2.724, -2.226], [0.0, 0.0, -2.226], [-1.573, 2.724, -2.226], [-9.436, 0.0, -0.334], [-11.009, 2.724, -0.334], [-6.291, 5.448, -0.334], [-7.864, 2.724, -0.334], [-3.145, 5.448, -0.334], [-4.718, 2.724, -0.334], [0.0, 0.0, -0.334], [-1.573, 2.724, -0.334], [-11.009, 4.54, 0.334], [-12.582, 1.816, 0.334], [-7.864, 4.54, 0.334], [-9.436, 1.816, 0.334], [-4.718, 4.54, 0.334], [-6.291, 1.816, 0.334], [-1.573, 4.54, 0.334], [-3.145, 1.816, 0.334], [-11.009, 4.54, 2.3], [-12.582, 1.816, 2.3], [-7.864, 4.54, 2.3], [-9.436, 1.816, 2.3], [-4.718, 4.54, 2.3], [-6.291, 1.816, 2.3], [-1.573, 4.54, 2.3], [-3.145, 1.816, 2.3], [-9.436, 0.0, 2.872], [-11.009, 2.724, 2.872], [-6.291, 5.448, 2.872], [-7.864, 2.724, 2.872], [-3.145, 5.448, 2.872], [-4.718, 2.724, 2.872], [0.0, 0.0, 2.872], [-1.573, 2.724, 2.872], [-9.438, -0.002, 4.757], [-11.008, 2.725, 4.762], [-6.29, 5.451, 4.765], [-7.866, 2.73, 4.764], [-3.148, 5.455, 4.769], [-4.714, 2.724, 4.768], [0.0, -0.004, 4.77], [-1.582, 2.72, 4.769], [-11.0, 4.539, 5.434], [-12.582, 1.82, 5.416], [-7.865, 4.549, 5.438], [-9.434, 1.809, 5.424], [-4.719, 4.539, 5.434], [-6.292, 1.823, 5.432], [-1.582, 4.538, 5.428], [-3.151, 1.816, 5.459], [-12.573, 1.82, 7.371], [-9.439, 1.799, 7.374], [-6.301, 1.835, 7.383], [-4.713, 4.536, 7.387], [-1.583, 4.53, 7.388], [-7.868, 4.564, 7.391], [-10.998, 4.531, 7.403], [-3.147, 1.814, 7.45], [-0.003, 5.447, 7.923], [-10.991, 2.709, 7.933], [-7.887, 2.744, 7.953], [-6.278, 0.019, 7.965], [-1.544, 2.72, 7.976], [-3.155, 5.426, 7.994], [-4.75, 2.734, 8.004], [-9.435, 0.002, 8.014], [-10.963, 2.624, 9.745], [-0.05, 0.028, 9.773], [-7.968, 2.802, 9.803], [-6.212, 0.054, 9.818], [-1.499, 2.731, 9.895], [-3.146, 5.413, 9.921], [-4.761, 2.738, 9.916], [-9.453, 0.022, 9.941], [-3.15, 1.82, 10.407], [-1.534, 4.556, 10.494], [-4.763, 4.545, 10.606], [-7.778, 4.636, 10.625], [-12.523, 1.838, 10.629], [-6.422, 1.89, 10.617], [-9.355, 1.831, 10.64], [-11.08, 4.837, 10.681], [-7.427, 0.768, 11.861], [-11.553, 0.829, 11.936], [-6.822, 3.529, 11.895], [-11.505, 3.558, 11.974], [-3.111, 2.01, 12.237], [-1.49, 4.604, 12.469], [-4.462, 4.51, 12.585], [-9.385, 2.056, 12.592], [-0.901, 2.177, 12.791], [-9.14, 4.742, 12.778], [-5.396, 1.847, 13.052], [-2.956, 3.641, 13.228], [-10.218, 3.498, 13.552], [-8.271, 0.774, 13.57], [-12.58, 0.729, 13.604], [-0.085, 3.679, 13.598], [-6.146, 3.435, 13.629], [-3.96, 0.916, 13.648], [-6.985, 5.043, 14.42], [-7.461, 2.328, 14.47], [-11.572, 2.22, 14.485], [-11.298, 4.943, 14.505], [-2.877, 5.043, 14.499], [-3.195, 2.43, 14.566], [-5.332, 3.566, 15.438], [-9.484, 3.616, 15.393], [-0.977, 3.648, 15.384], [-4.885, 0.838, 15.464], [-9.171, 0.864, 15.385], [-0.779, 0.896, 15.42], [-6.179, 5.126, 16.241], [-10.381, 5.118, 16.307], [-1.974, 5.109, 16.248], [-8.298, 2.403, 16.263], [-12.461, 2.376, 16.368], [-4.074, 2.4, 16.309], [-7.06, 1.203, 17.1], [-11.244, 1.179, 17.188], [-2.826, 1.191, 17.142], [-7.438, 3.947, 17.106], [-11.577, 3.904, 17.206], [-3.198, 3.918, 17.119], [-5.332, 5.241, 18.037], [-9.521, 5.285, 18.073], [-1.117, 5.258, 18.055], [-4.936, 2.528, 18.038], [-9.146, 2.545, 18.063], [-0.735, 2.553, 18.097], [-6.177, 1.342, 18.863], [-10.386, 1.368, 18.968], [-1.967, 1.352, 18.919], [-8.29, 4.093, 18.906], [-12.478, 4.11, 18.982], [-4.069, 4.068, 18.899], [-6.997, 2.918, 19.671], [-11.239, 2.927, 19.837], [-2.804, 2.907, 19.733], [-7.439, 0.179, 19.758], [-11.647, 0.206, 19.828], [-3.18, 0.13, 19.776]]}, "structure_relaxed_in_r2scan": {"lattice_angstrom": [[0.0, 5.448, 0.0], [-12.582, 0.0, 0.0], [-4.307, -0.88, 36.799]], "species": ["O", "O", "O", "O", "O", "O", "Ru", "Ru", "Ru", "Ru", "Ru", "Ru", "N", "O", "O", "O", "O", "O", "O", "O", "O", "O", "Al", "Al", "Al", "O", "O", "Al", "O", "O", "Al", "Al", "Al", "Al", "N", "N", "N", "N", "N", "N", "N", "N", "Ga", "Ga", "Ga", "Ga", "Ga", "Ga", "Ga", "Ga", "N", "N", "N", "N", "N", "N", "N", "N", "Al", "Al", "Al", "Al", "Al", "Al", "Al", "Al", "N", "N", "N", "N", "N", "N", "N", "N", "Ga", "Ga", "Ga", "Ga", "Ga", "Ga", "Ga", "Ga", "N", "N", "N", "N", "N", "N", "N", "N", "Al", "Al", "Al", "Al", "Al", "Al", "Al", "Al", "N", "N", "N", "N", "N", "N", "N", "N", "Ga", "Ga", "Ga", "Ga", "Ga", "Ga", "Ga", "Ga", "N", "N", "N", "N", "N", "N", "N", "N", "Al", "Al", "Al", "Al", "Al", "Al", "Al", "Al", "N", "N", "N", "N", "N", "N", "N", "N", "Ga", "Ga", "Ga", "Ga", "Ga", "Ga", "Ga", "Ga", "N", "N", "N", "N", "N", "N", "N", "N", "Al", "Al", "Al", "Al", "Al", "Al", "Al", "Al", "O", "N", "N", "N", "N", "N", "N", "N", "Ga", "Ga", "Ga", "Ga", "Ga", "Ga", "Ga", "Ga", "O", "O", "O", "O", "O", "O", "O", "O", "O", "O", "O", "Al", "Ru", "Ru", "Ru", "Ru", "Ru", "Ru", "O", "O", "O", "O", "O", "O", "O", "O", "O", "O", "O", "O", "Ru", "Ru", "Ru", "Ru", "Ru", "Ru", "O", "O", "O", "O", "O", "O", "O", "O", "O", "O", "O", "O", "Ru", "Ru", "Ru", "Ru", "Ru", "Ru", "O", "O", "O", "O", "O", "O"], "cartesian_positions_angstrom": [[-0.897, 2.391, -16.247], [-4.847, 5.1, -16.135], [-9.37, 2.433, -16.064], [-0.606, 5.081, -16.081], [-5.258, 2.409, -16.04], [-9.03, 5.182, -16.002], [-12.39, 1.224, -15.298], [-10.293, 3.924, -15.29], [-6.061, 3.977, -15.208], [-1.911, 3.836, -15.278], [-3.942, 1.197, -15.208], [-8.144, 1.292, -15.159], [-2.984, 2.566, -14.798], [-11.451, 2.647, -14.503], [-6.746, 0.225, -14.404], [-7.334, 2.873, -14.298], [-2.852, 5.277, -14.366], [-8.984, 1.524, -13.21], [-5.314, 3.99, -13.183], [-9.924, 3.879, -13.076], [-4.59, 1.089, -12.916], [-11.314, 0.752, -12.814], [-8.222, 3.063, -12.678], [-6.196, 5.412, -12.598], [-11.145, 2.615, -12.649], [-0.184, 3.65, -12.654], [-1.479, 0.955, -12.607], [-3.095, 5.39, -12.548], [-2.901, 3.552, -12.47], [-7.829, 4.771, -12.437], [-9.499, 0.053, -12.399], [-4.485, 2.768, -12.306], [-0.095, 5.361, -12.156], [-1.499, 2.645, -12.061], [-7.89, 2.712, -10.728], [-6.2, 0.058, -10.626], [-11.03, 2.691, -10.652], [-3.136, 0.018, -10.571], [-9.511, 0.011, -10.513], [-4.712, 2.747, -10.479], [-0.024, 5.41, -10.341], [-1.544, 2.688, -10.253], [-7.833, 4.566, -10.058], [-6.331, 1.842, -9.936], [-9.437, 1.833, -9.922], [-4.707, 4.586, -9.857], [-11.001, 4.473, -9.83], [-3.174, 1.78, -9.766], [-12.506, 1.793, -9.74], [-1.63, 4.546, -9.735], [-7.852, 4.543, -8.002], [-6.308, 1.827, -7.953], [-9.434, 1.828, -7.945], [-4.718, 4.549, -7.9], [-11.002, 4.511, -7.878], [-3.165, 1.801, -7.836], [-12.551, 1.807, -7.815], [-1.594, 4.546, -7.81], [-9.413, 5.446, -7.374], [-6.31, 0.009, -7.365], [-7.865, 2.746, -7.369], [-4.746, 2.729, -7.324], [-1.574, 2.712, -7.286], [-12.568, 5.43, -7.281], [-10.98, 2.715, -7.278], [-3.168, 5.443, -7.256], [-9.427, 0.004, -5.46], [-10.995, 2.72, -5.4], [-6.299, 5.454, -5.456], [-7.864, 2.733, -5.459], [-3.156, 5.444, -5.385], [-4.731, 2.728, -5.43], [0.007, -0.01, -5.4], [-1.574, 2.715, -5.402], [-10.991, 4.542, -4.757], [-12.576, 1.812, -4.751], [-7.864, 4.542, -4.773], [-9.42, 1.811, -4.764], [-4.739, 4.541, -4.756], [-6.302, 1.817, -4.77], [-1.573, 4.535, -4.748], [-3.158, 1.82, -4.751], [-11.009, 4.54, -2.798], [-12.582, 1.816, -2.798], [-7.864, 4.54, -2.798], [-9.436, 1.816, -2.798], [-4.718, 4.54, -2.798], [-6.291, 1.816, -2.798], [-1.573, 4.54, -2.798], [-3.145, 1.816, -2.798], [-9.436, 0.0, -2.226], [-11.009, 2.724, -2.226], [-6.291, 5.448, -2.226], [-7.864, 2.724, -2.226], [-3.145, 5.448, -2.226], [-4.718, 2.724, -2.226], [0.0, 0.0, -2.226], [-1.573, 2.724, -2.226], [-9.436, 0.0, -0.334], [-11.009, 2.724, -0.334], [-6.291, 5.448, -0.334], [-7.864, 2.724, -0.334], [-3.145, 5.448, -0.334], [-4.718, 2.724, -0.334], [0.0, 0.0, -0.334], [-1.573, 2.724, -0.334], [-11.009, 4.54, 0.334], [-12.582, 1.816, 0.334], [-7.864, 4.54, 0.334], [-9.436, 1.816, 0.334], [-4.718, 4.54, 0.334], [-6.291, 1.816, 0.334], [-1.573, 4.54, 0.334], [-3.145, 1.816, 0.334], [-11.009, 4.54, 2.3], [-12.582, 1.816, 2.3], [-7.864, 4.54, 2.3], [-9.436, 1.816, 2.3], [-4.718, 4.54, 2.3], [-6.291, 1.816, 2.3], [-1.573, 4.54, 2.3], [-3.145, 1.816, 2.3], [-9.436, 0.0, 2.872], [-11.009, 2.724, 2.872], [-6.291, 5.448, 2.872], [-7.864, 2.724, 2.872], [-3.145, 5.448, 2.872], [-4.718, 2.724, 2.872], [0.0, 0.0, 2.872], [-1.573, 2.724, 2.872], [-9.44, -0.003, 4.756], [-11.009, 2.725, 4.762], [-6.292, 5.449, 4.765], [-7.868, 2.728, 4.762], [-3.148, 5.454, 4.768], [-4.715, 2.72, 4.767], [-0.002, -0.006, 4.769], [-1.584, 2.72, 4.767], [-11.003, 4.54, 5.431], [-12.585, 1.818, 5.411], [-7.869, 4.546, 5.43], [-9.436, 1.806, 5.42], [-4.718, 4.537, 5.425], [-6.295, 1.821, 5.426], [-1.582, 4.537, 5.426], [-3.152, 1.814, 5.452], [-12.579, 1.819, 7.364], [-9.444, 1.796, 7.372], [-6.309, 1.83, 7.381], [-4.716, 4.532, 7.38], [-1.587, 4.532, 7.386], [-7.875, 4.556, 7.386], [-11.003, 4.531, 7.402], [-3.152, 1.812, 7.444], [-0.007, 5.45, 7.927], [-11.0, 2.707, 7.921], [-7.895, 2.739, 7.948], [-6.285, 0.007, 7.944], [-1.546, 2.721, 7.97], [-3.16, 5.424, 7.986], [-4.756, 2.73, 7.989], [-9.439, -0.002, 8.012], [-10.969, 2.61, 9.721], [-0.058, 0.041, 9.776], [-7.974, 2.791, 9.808], [-6.224, 0.031, 9.793], [-1.501, 2.732, 9.887], [-3.158, 5.413, 9.918], [-4.777, 2.729, 9.903], [-9.447, 0.019, 9.947], [-3.152, 1.823, 10.386], [-1.537, 4.559, 10.476], [-4.771, 4.536, 10.597], [-7.785, 4.635, 10.618], [-12.518, 1.854, 10.659], [-6.43, 1.859, 10.55], [-9.399, 1.839, 10.619], [-11.09, 4.855, 10.698], [-7.303, 0.773, 11.909], [-11.494, 0.83, 11.932], [-6.835, 3.557, 11.918], [-11.502, 3.539, 11.954], [-3.121, 2.059, 12.214], [-1.484, 4.618, 12.465], [-4.449, 4.502, 12.59], [-9.332, 2.071, 12.598], [-0.867, 2.138, 12.734], [-9.125, 4.76, 12.795], [-5.367, 1.836, 13.211], [-2.95, 3.649, 13.228], [-10.203, 3.495, 13.54], [-8.234, 0.795, 13.567], [-12.582, 0.729, 13.614], [-0.097, 3.666, 13.609], [-6.164, 3.437, 13.626], [-3.899, 0.925, 13.63], [-6.977, 5.036, 14.444], [-7.439, 2.323, 14.507], [-11.545, 2.214, 14.488], [-11.316, 4.942, 14.5], [-2.872, 5.055, 14.512], [-3.14, 2.415, 14.565], [-5.312, 3.586, 15.435], [-9.468, 3.626, 15.382], [-0.97, 3.653, 15.416], [-4.888, 0.84, 15.501], [-9.175, 0.874, 15.372], [-0.797, 0.916, 15.429], [-6.172, 5.138, 16.256], [-10.362, 5.127, 16.305], [-1.969, 5.118, 16.268], [-8.301, 2.417, 16.272], [-12.456, 2.378, 16.373], [-4.063, 2.414, 16.307], [-7.069, 1.217, 17.125], [-11.244, 1.176, 17.195], [-2.83, 1.199, 17.162], [-7.412, 3.95, 17.132], [-11.552, 3.906, 17.218], [-3.192, 3.931, 17.146], [-5.314, 5.253, 18.055], [-9.49, 5.291, 18.07], [-1.086, 5.265, 18.059], [-4.935, 2.535, 18.052], [-9.158, 2.549, 18.071], [-0.741, 2.553, 18.1], [-6.162, 1.348, 18.874], [-10.376, 1.368, 18.973], [-1.962, 1.351, 18.932], [-8.286, 4.091, 18.922], [-12.464, 4.107, 18.988], [-4.07, 4.073, 18.922], [-7.018, 2.899, 19.718], [-11.238, 2.922, 19.847], [-2.804, 2.909, 19.758], [-7.422, 0.182, 19.785], [-11.626, 0.205, 19.834], [-3.179, 0.139, 19.785]]}}, {"contact_face": "(101)", "contact_strains_percent": [5.3, -0.1], "area_angstrom2": 51.4, "formula": "Al31Ga30N54O40Ru16", "electron_barrier_eV": 2.06, "hole_barrier_eV": 2.13, "interface_energy_J_per_m2": -1.84, "rough_electron_barrier_at_the_opposite_face_eV": 2.0, "k_mesh": [6, 4, 1], "largest_force_eV_per_angstrom": 0.106, "relaxation_settled": true, "thickest_mixed_layer_angstrom": 0.9, "contact_atoms": 56, "contact_atoms_over_3.6_angstrom_from_the_semiconductors": 20, "structure_from_the_learned_potential": {"lattice_angstrom": [[0.0, 5.448, 0.0], [-9.436, 0.0, 0.0], [2.892, -0.059, 35.947]], "species": ["O", "O", "O", "O", "Ru", "Ru", "Ru", "Ru", "O", "O", "O", "O", "O", "O", "O", "O", "Al", "Al", "Al", "Al", "Al", "N", "N", "N", "N", "N", "N", "Ga", "Ga", "Ga", "Ga", "Ga", "Ga", "N", "N", "N", "N", "N", "N", "Al", "Al", "Al", "Al", "Al", "Al", "N", "N", "N", "N", "N", "N", "Ga", "Ga", "Ga", "Ga", "Ga", "Ga", "N", "N", "N", "N", "N", "N", "Al", "Al", "Al", "Al", "Al", "Al", "N", "N", "N", "N", "N", "N", "Ga", "Ga", "Ga", "Ga", "Ga", "Ga", "N", "N", "N", "N", "N", "N", "Al", "Al", "Al", "Al", "Al", "Al", "N", "N", "N", "N", "N", "N", "Ga", "Ga", "Ga", "Ga", "Ga", "Ga", "N", "N", "N", "N", "N", "N", "Al", "Al", "Al", "Al", "Al", "Al", "N", "N", "N", "N", "N", "Ga", "N", "Ga", "Ga", "Ga", "Ga", "Ga", "O", "O", "O", "O", "O", "Al", "Al", "O", "O", "O", "Ru", "Ru", "Ru", "Ru", "O", "O", "O", "O", "O", "O", "O", "O", "Ru", "Ru", "Ru", "Ru", "O", "O", "O", "O", "O", "O", "O", "O", "Ru", "Ru", "Ru", "Ru", "O", "O", "O", "O"], "cartesian_positions_angstrom": [[-2.284, 2.105, -15.373], [-6.597, 4.865, -15.368], [-1.825, 4.845, -15.347], [-7.081, 2.143, -15.358], [-7.974, 3.793, -14.649], [-0.896, 0.924, -14.588], [-3.249, 3.664, -14.67], [-5.766, 0.998, -14.569], [-4.643, 2.467, -13.832], [-8.933, 5.265, -13.675], [-4.542, 5.046, -13.343], [0.098, 2.584, -13.277], [-2.001, 1.118, -12.892], [-2.444, 3.854, -12.809], [-6.887, 1.254, -12.79], [-6.93, 3.926, -12.762], [-5.163, 3.483, -12.517], [-7.812, 5.372, -12.097], [-3.103, 5.402, -12.353], [-1.399, 2.618, -12.307], [-7.891, 2.544, -12.278], [-4.786, 2.823, -10.731], [-9.26, 5.411, -10.655], [-3.172, 0.033, -10.518], [-1.503, 2.701, -10.48], [-7.913, 2.688, -10.455], [-6.413, 5.4, -10.472], [-1.496, 4.571, -9.946], [-3.194, 1.892, -9.948], [-6.279, 1.778, -9.906], [0.014, 1.717, -9.794], [-4.782, 4.583, -9.859], [-7.867, 4.462, -9.658], [-1.552, 4.559, -7.962], [-3.167, 1.846, -7.972], [-6.279, 1.821, -7.92], [0.002, 1.786, -7.864], [-4.72, 4.546, -7.913], [-7.874, 4.511, -7.774], [-6.279, 0.009, -7.301], [-1.583, 2.736, -7.358], [-3.139, 0.018, -7.374], [-7.855, 2.686, -7.272], [-4.72, 2.734, -7.324], [-0.016, 5.435, -7.263], [-6.285, 5.452, -5.418], [-7.862, 2.709, -5.399], [-3.142, 5.456, -5.468], [-4.717, 2.728, -5.436], [-0.011, -0.004, -5.395], [-1.58, 2.73, -5.458], [-7.86, 4.538, -4.753], [-9.449, 1.819, -4.752], [-4.708, 4.545, -4.764], [-6.282, 1.816, -4.746], [-1.587, 4.537, -4.757], [-3.144, 1.816, -4.768], [-7.864, 4.54, -2.798], [-9.436, 1.816, -2.798], [-4.718, 4.54, -2.798], [-6.291, 1.816, -2.798], [-1.573, 4.54, -2.798], [-3.145, 1.816, -2.798], [-6.291, 5.448, -2.226], [-7.864, 2.724, -2.226], [-3.145, 5.448, -2.226], [-4.718, 2.724, -2.226], [0.0, 0.0, -2.226], [-1.573, 2.724, -2.226], [-6.291, 5.448, -0.334], [-7.864, 2.724, -0.334], [-3.145, 5.448, -0.334], [-4.718, 2.724, -0.334], [0.0, 0.0, -0.334], [-1.573, 2.724, -0.334], [-7.864, 4.54, 0.334], [-9.436, 1.816, 0.334], [-4.718, 4.54, 0.334], [-6.291, 1.816, 0.334], [-1.573, 4.54, 0.334], [-3.145, 1.816, 0.334], [-7.864, 4.54, 2.3], [-9.436, 1.816, 2.3], [-4.718, 4.54, 2.3], [-6.291, 1.816, 2.3], [-1.573, 4.54, 2.3], [-3.145, 1.816, 2.3], [-6.291, 5.448, 2.872], [-7.864, 2.724, 2.872], [-3.145, 5.448, 2.872], [-4.718, 2.724, 2.872], [0.0, 0.0, 2.872], [-1.573, 2.724, 2.872], [-6.298, 5.452, 4.776], [-7.863, 2.728, 4.761], [-3.144, 5.442, 4.77], [-4.722, 2.718, 4.77], [-0.003, 0.004, 4.761], [-1.569, 2.729, 4.777], [-7.878, 4.538, 5.427], [-9.424, 1.814, 5.427], [-4.723, 4.536, 5.417], [-6.302, 1.824, 5.438], [-1.564, 4.549, 5.438], [-3.143, 1.812, 5.418], [-7.893, 4.543, 7.385], [-6.311, 1.832, 7.419], [-9.407, 1.819, 7.384], [-3.135, 1.799, 7.385], [-1.553, 4.556, 7.421], [-4.731, 4.523, 7.385], [-3.16, 5.423, 7.94], [-6.325, -0.01, 7.92], [-4.705, 2.7, 7.941], [-1.54, 2.712, 7.92], [-7.891, 2.764, 8.02], [-9.41, 0.039, 8.022], [-6.353, -0.016, 9.781], [-3.193, 5.366, 9.861], [-1.512, 2.706, 9.781], [-7.902, 2.814, 9.963], [-4.674, 2.643, 9.863], [-4.826, 4.463, 10.405], [-9.398, 0.088, 9.967], [-3.041, 1.738, 10.404], [-6.334, 1.808, 10.375], [-1.534, 4.532, 10.373], [-7.84, 4.609, 10.74], [-0.022, 1.885, 10.734], [-6.419, 1.434, 12.171], [-5.666, 4.331, 12.128], [-2.214, 1.607, 12.131], [-1.46, 4.155, 12.169], [0.443, 2.228, 12.68], [-5.15, 0.498, 12.949], [-2.728, 3.221, 12.95], [-8.318, 4.951, 12.686], [-3.672, 4.783, 13.316], [-4.208, 2.06, 13.317], [-7.699, 1.153, 13.677], [-0.178, 3.874, 13.674], [-2.618, 0.927, 14.035], [-5.258, 3.652, 14.037], [-1.854, 2.797, 14.481], [-6.022, 5.522, 14.48], [-6.764, 2.635, 14.545], [-1.111, 5.362, 14.538], [-4.316, 3.746, 15.725], [0.588, 3.892, 15.501], [-3.549, 1.023, 15.726], [-8.464, 1.167, 15.504], [-5.121, 5.455, 16.392], [-0.362, 5.46, 16.345], [-7.516, 2.735, 16.348], [-2.748, 2.73, 16.401], [-6.024, 1.637, 17.093], [-1.269, 1.634, 17.105], [-6.61, 4.37, 17.082], [-1.846, 4.365, 17.087], [-4.238, 0.2, 18.126], [0.508, 0.218, 18.106], [-3.624, 2.924, 18.13], [-8.392, 2.942, 18.098], [-5.117, 1.835, 18.855], [-0.398, 1.826, 18.866], [-7.477, 4.567, 18.841], [-2.745, 4.568, 18.853], [-6.03, 3.455, 19.612], [-1.291, 3.456, 19.574], [-6.531, 0.704, 19.627], [-1.85, 0.714, 19.691]]}, "structure_relaxed_in_r2scan": {"lattice_angstrom": [[0.0, 5.448, 0.0], [-9.436, 0.0, 0.0], [3.022, 0.043, 35.963]], "species": ["O", "O", "O", "O", "Ru", "Ru", "Ru", "Ru", "O", "O", "O", "O", "O", "O", "O", "O", "Al", "Al", "Al", "Al", "Al", "N", "N", "N", "N", "N", "N", "Ga", "Ga", "Ga", "Ga", "Ga", "Ga", "N", "N", "N", "N", "N", "N", "Al", "Al", "Al", "Al", "Al", "Al", "N", "N", "N", "N", "N", "N", "Ga", "Ga", "Ga", "Ga", "Ga", "Ga", "N", "N", "N", "N", "N", "N", "Al", "Al", "Al", "Al", "Al", "Al", "N", "N", "N", "N", "N", "N", "Ga", "Ga", "Ga", "Ga", "Ga", "Ga", "N", "N", "N", "N", "N", "N", "Al", "Al", "Al", "Al", "Al", "Al", "N", "N", "N", "N", "N", "N", "Ga", "Ga", "Ga", "Ga", "Ga", "Ga", "N", "N", "N", "N", "N", "N", "Al", "Al", "Al", "Al", "Al", "Al", "N", "N", "N", "N", "N", "Ga", "N", "Ga", "Ga", "Ga", "Ga", "Ga", "O", "O", "O", "O", "O", "Al", "Al", "O", "O", "O", "Ru", "Ru", "Ru", "Ru", "O", "O", "O", "O", "O", "O", "O", "O", "Ru", "Ru", "Ru", "Ru", "O", "O", "O", "O", "O", "O", "O", "O", "Ru", "Ru", "Ru", "Ru", "O", "O", "O", "O"], "cartesian_positions_angstrom": [[-2.46, 2.068, -15.399], [-6.706, 4.806, -15.373], [-1.989, 4.795, -15.38], [-7.209, 2.077, -15.37], [-8.082, 3.737, -14.679], [-1.078, 0.912, -14.666], [-3.395, 3.639, -14.677], [-5.889, 0.972, -14.568], [-4.816, 2.491, -13.825], [-9.116, 5.23, -13.81], [-4.644, 5.067, -13.305], [0.043, 2.567, -13.198], [-2.092, 1.121, -12.903], [-2.54, 3.848, -12.817], [-7.018, 1.196, -12.747], [-7.071, 3.936, -12.733], [-5.287, 3.539, -12.498], [-8.128, 5.358, -12.316], [-3.176, 5.397, -12.353], [-1.484, 2.618, -12.322], [-7.946, 2.523, -12.21], [-4.792, 2.833, -10.725], [-9.262, 5.417, -10.681], [-3.154, 0.032, -10.5], [-1.517, 2.704, -10.476], [-7.903, 2.69, -10.395], [-6.31, 5.41, -10.369], [-1.492, 4.573, -9.955], [-3.206, 1.891, -9.95], [-6.26, 1.776, -9.891], [0.008, 1.727, -9.793], [-4.736, 4.569, -9.808], [-7.81, 4.5, -9.71], [-1.536, 4.559, -7.96], [-3.156, 1.843, -7.959], [-6.266, 1.837, -7.888], [0.005, 1.784, -7.86], [-4.685, 4.535, -7.859], [-7.87, 4.524, -7.795], [-6.268, 0.011, -7.323], [-1.575, 2.736, -7.36], [-3.118, 0.018, -7.359], [-7.847, 2.701, -7.287], [-4.707, 2.73, -7.301], [0.0, 5.433, -7.269], [-6.278, 5.45, -5.422], [-7.857, 2.713, -5.402], [-3.126, 5.46, -5.45], [-4.705, 2.725, -5.412], [0.0, -0.003, -5.393], [-1.57, 2.732, -5.453], [-7.85, 4.538, -4.759], [-9.44, 1.82, -4.758], [-4.701, 4.548, -4.769], [-6.278, 1.813, -4.753], [-1.574, 4.538, -4.757], [-3.133, 1.818, -4.763], [-7.864, 4.54, -2.798], [-9.436, 1.816, -2.798], [-4.718, 4.54, -2.798], [-6.291, 1.816, -2.798], [-1.573, 4.54, -2.798], [-3.145, 1.816, -2.798], [-6.291, 5.448, -2.226], [-7.864, 2.724, -2.226], [-3.145, 5.448, -2.226], [-4.718, 2.724, -2.226], [0.0, 0.0, -2.226], [-1.573, 2.724, -2.226], [-6.291, 5.448, -0.334], [-7.864, 2.724, -0.334], [-3.145, 5.448, -0.334], [-4.718, 2.724, -0.334], [0.0, 0.0, -0.334], [-1.573, 2.724, -0.334], [-7.864, 4.54, 0.334], [-9.436, 1.816, 0.334], [-4.718, 4.54, 0.334], [-6.291, 1.816, 0.334], [-1.573, 4.54, 0.334], [-3.145, 1.816, 0.334], [-7.864, 4.54, 2.3], [-9.436, 1.816, 2.3], [-4.718, 4.54, 2.3], [-6.291, 1.816, 2.3], [-1.573, 4.54, 2.3], [-3.145, 1.816, 2.3], [-6.291, 5.448, 2.872], [-7.864, 2.724, 2.872], [-3.145, 5.448, 2.872], [-4.718, 2.724, 2.872], [0.0, 0.0, 2.872], [-1.573, 2.724, 2.872], [-6.298, 5.45, 4.773], [-7.863, 2.726, 4.757], [-3.143, 5.44, 4.765], [-4.721, 2.716, 4.765], [-0.001, 0.002, 4.758], [-1.566, 2.726, 4.773], [-7.879, 4.535, 5.431], [-9.422, 1.811, 5.431], [-4.722, 4.534, 5.416], [-6.303, 1.823, 5.437], [-1.562, 4.547, 5.437], [-3.142, 1.81, 5.416], [-7.894, 4.538, 7.383], [-6.312, 1.829, 7.407], [-9.408, 1.814, 7.383], [-3.135, 1.794, 7.377], [-1.553, 4.553, 7.407], [-4.73, 4.518, 7.377], [-3.158, 5.417, 7.944], [-6.326, -0.012, 7.92], [-4.707, 2.693, 7.944], [-1.54, 2.712, 7.92], [-7.891, 2.758, 8.033], [-9.411, 0.034, 8.034], [-6.354, -0.019, 9.769], [-3.192, 5.352, 9.853], [-1.512, 2.705, 9.769], [-7.904, 2.802, 9.968], [-4.675, 2.628, 9.853], [-4.829, 4.451, 10.403], [-9.398, 0.078, 9.968], [-3.038, 1.727, 10.402], [-6.335, 1.801, 10.402], [-1.532, 4.525, 10.403], [-7.828, 4.601, 10.754], [-0.037, 1.877, 10.751], [-6.405, 1.412, 12.186], [-5.663, 4.319, 12.107], [-2.216, 1.596, 12.11], [-1.47, 4.141, 12.188], [0.442, 2.216, 12.71], [-5.146, 0.459, 12.963], [-2.729, 3.184, 12.963], [-8.316, 4.939, 12.712], [-3.683, 4.733, 13.316], [-4.191, 2.008, 13.315], [-7.71, 1.126, 13.696], [-0.166, 3.85, 13.697], [-2.604, 0.865, 14.058], [-5.27, 3.588, 14.057], [-1.856, 2.766, 14.492], [-6.018, 5.489, 14.49], [-6.789, 2.602, 14.513], [-1.087, 5.326, 14.514], [-4.319, 3.769, 15.718], [0.593, 3.906, 15.535], [-3.552, 1.046, 15.721], [-8.469, 1.181, 15.536], [-5.133, 5.502, 16.393], [-0.368, 5.478, 16.359], [-7.509, 2.753, 16.358], [-2.737, 2.781, 16.398], [-6.013, 1.694, 17.078], [-1.286, 1.682, 17.096], [-6.6, 4.412, 17.079], [-1.857, 4.42, 17.084], [-4.236, 0.225, 18.137], [0.504, 0.221, 18.113], [-3.627, 2.952, 18.139], [-8.391, 2.942, 18.103], [-5.115, 1.876, 18.853], [-0.405, 1.853, 18.854], [-7.48, 4.586, 18.838], [-2.746, 4.61, 18.87], [-6.027, 3.499, 19.605], [-1.293, 3.495, 19.579], [-6.563, 0.763, 19.582], [-1.849, 0.77, 19.691]]}}, {"contact_face": "(101)", "contact_strains_percent": [5.3, -0.1], "area_angstrom2": 51.4, "formula": "Al31Ga32N54O41Ru16", "electron_barrier_eV": 1.23, "hole_barrier_eV": 2.96, "interface_energy_J_per_m2": -2.05, "rough_electron_barrier_at_the_opposite_face_eV": 2.88, "k_mesh": [6, 4, 1], "largest_force_eV_per_angstrom": 0.077, "relaxation_settled": true, "thickest_mixed_layer_angstrom": 2.9, "contact_atoms": 57, "contact_atoms_over_3.6_angstrom_from_the_semiconductors": 14, "structure_from_the_learned_potential": {"lattice_angstrom": [[0.0, 5.448, 0.0], [-9.436, 0.0, 0.0], [2.337, -2.079, 36.679]], "species": ["O", "O", "O", "Ga", "Ru", "Ru", "Ru", "Ru", "O", "O", "O", "O", "O", "O", "O", "O", "Al", "Al", "O", "Al", "O", "Al", "Al", "Al", "N", "N", "N", "N", "N", "N", "Ga", "Ga", "Ga", "Ga", "Ga", "Ga", "N", "N", "N", "N", "N", "N", "Al", "Al", "Al", "Al", "Al", "Al", "N", "N", "N", "N", "N", "N", "Ga", "Ga", "Ga", "Ga", "Ga", "Ga", "N", "N", "N", "N", "N", "N", "Al", "Al", "Al", "Al", "Al", "Al", "N", "N", "N", "N", "N", "N", "Ga", "Ga", "Ga", "Ga", "Ga", "Ga", "N", "N", "N", "N", "N", "N", "Al", "Al", "Al", "Al", "Al", "Al", "N", "N", "N", "N", "N", "N", "Ga", "Ga", "Ga", "Ga", "Ga", "Ga", "Al", "N", "N", "N", "N", "N", "N", "Al", "Al", "Al", "Al", "Al", "Ga", "N", "N", "N", "N", "N", "Ga", "Ga", "N", "Ga", "Ga", "Ga", "O", "Ga", "O", "O", "O", "Al", "O", "O", "O", "O", "Ru", "Ru", "Ru", "Ru", "O", "O", "O", "O", "O", "O", "O", "O", "Ru", "Ru", "Ru", "Ru", "O", "O", "O", "O", "O", "O", "O", "O", "Ru", "Ru", "Ru", "Ru", "O", "O", "O", "O"], "cartesian_positions_angstrom": [[-9.334, 3.026, -15.828], [-4.773, 3.017, -15.757], [-3.825, 0.492, -15.606], [-8.684, 1.268, -15.405], [-7.797, 4.172, -15.265], [-3.108, 3.692, -15.141], [-5.542, 1.317, -15.015], [-2.266, 1.583, -14.996], [-6.368, 5.154, -14.493], [-0.67, 0.631, -14.407], [-7.393, 2.196, -14.322], [-3.852, 3.944, -13.258], [-8.196, 4.628, -12.971], [-4.951, 0.877, -12.893], [-2.658, 1.66, -12.817], [-1.565, 4.515, -12.652], [-6.301, 5.089, -12.593], [-0.176, 0.187, -12.55], [-9.394, 2.018, -12.569], [-7.831, 2.864, -12.495], [-6.134, 3.335, -12.513], [-3.199, 5.412, -12.42], [-4.577, 2.558, -12.359], [-1.472, 2.819, -12.176], [-6.331, 5.442, -10.656], [-0.036, 0.039, -10.562], [-3.194, 5.435, -10.531], [-7.847, 2.736, -10.532], [-4.622, 2.684, -10.485], [-1.573, 2.74, -10.355], [-6.277, 1.805, -9.928], [-7.893, 4.562, -9.906], [-4.764, 4.524, -9.881], [-9.389, 1.821, -9.834], [-1.58, 4.586, -9.825], [-3.122, 1.778, -9.772], [-6.285, 1.806, -7.935], [-7.869, 4.548, -7.921], [-4.733, 4.536, -7.912], [-9.422, 1.816, -7.872], [-1.578, 4.554, -7.866], [-3.142, 1.799, -7.839], [-7.849, 2.729, -7.342], [-6.3, 0.002, -7.336], [-4.727, 2.718, -7.329], [-1.562, 2.726, -7.316], [-9.432, 0.005, -7.311], [-3.158, 5.435, -7.296], [-6.294, 5.45, -5.434], [-7.857, 2.728, -5.436], [-3.154, 5.441, -5.407], [-4.724, 2.724, -5.43], [0.002, -0.0, -5.416], [-1.57, 2.725, -5.418], [-7.862, 4.54, -4.763], [-9.43, 1.82, -4.766], [-4.728, 4.537, -4.76], [-6.292, 1.816, -4.765], [-1.572, 4.54, -4.759], [-3.147, 1.818, -4.765], [-7.864, 4.54, -2.798], [-9.436, 1.816, -2.798], [-4.718, 4.54, -2.798], [-6.291, 1.816, -2.798], [-1.573, 4.54, -2.798], [-3.145, 1.816, -2.798], [-6.291, 5.448, -2.226], [-7.864, 2.724, -2.226], [-3.145, 5.448, -2.226], [-4.718, 2.724, -2.226], [0.0, 0.0, -2.226], [-1.573, 2.724, -2.226], [-6.291, 5.448, -0.334], [-7.864, 2.724, -0.334], [-3.145, 5.448, -0.334], [-4.718, 2.724, -0.334], [0.0, 0.0, -0.334], [-1.573, 2.724, -0.334], [-7.864, 4.54, 0.334], [-9.436, 1.816, 0.334], [-4.718, 4.54, 0.334], [-6.291, 1.816, 0.334], [-1.573, 4.54, 0.334], [-3.145, 1.816, 0.334], [-7.864, 4.54, 2.3], [-9.436, 1.816, 2.3], [-4.718, 4.54, 2.3], [-6.291, 1.816, 2.3], [-1.573, 4.54, 2.3], [-3.145, 1.816, 2.3], [-6.291, 5.448, 2.872], [-7.864, 2.724, 2.872], [-3.145, 5.448, 2.872], [-4.718, 2.724, 2.872], [0.0, 0.0, 2.872], [-1.573, 2.724, 2.872], [-6.3, 5.447, 4.767], [-7.866, 2.724, 4.774], [-3.143, 5.446, 4.775], [-4.726, 2.725, 4.77], [-0.0, 0.002, 4.794], [-1.566, 2.729, 4.77], [-7.857, 4.533, 5.436], [-9.433, 1.826, 5.434], [-4.728, 4.546, 5.41], [-6.299, 1.81, 5.422], [-1.573, 4.536, 5.43], [-3.144, 1.825, 5.392], [-1.595, 2.684, 7.981], [-3.143, 1.834, 7.346], [-4.726, 4.555, 7.382], [-9.435, 1.832, 7.422], [-7.851, 4.524, 7.426], [-6.295, 1.8, 7.392], [-1.581, 4.527, 7.448], [-9.416, 0.012, 7.918], [-3.171, 0.045, 7.894], [-4.719, 2.728, 7.901], [-6.287, 5.448, 7.986], [-7.84, 2.704, 8.006], [-1.612, 4.563, 10.131], [-9.44, 5.465, 9.813], [-4.717, 2.744, 9.757], [-3.15, 0.097, 9.802], [-7.806, 2.666, 9.939], [-6.271, 5.426, 9.929], [-4.63, 4.508, 10.405], [-7.866, 4.512, 10.476], [-1.645, 2.683, 9.975], [-9.42, 1.785, 10.598], [-6.166, 1.794, 10.592], [-3.323, 1.821, 10.683], [-4.856, 1.427, 12.073], [-0.525, 4.056, 12.742], [-8.44, 4.841, 12.201], [-4.1, 4.303, 12.189], [-9.284, 2.216, 12.365], [-5.356, 5.206, 13.018], [-6.828, 0.718, 13.403], [-6.316, 3.668, 13.406], [-1.69, 0.171, 13.078], [-1.971, 3.053, 13.253], [-3.065, 4.436, 14.048], [-5.542, 2.013, 14.154], [-7.83, 4.606, 14.179], [-0.756, 1.681, 14.092], [-4.639, 0.212, 14.672], [-4.08, 2.995, 14.86], [-8.837, 2.937, 14.852], [0.189, 0.216, 14.9], [-1.726, 1.598, 15.806], [-6.386, 1.745, 15.894], [-2.231, 4.354, 15.797], [-7.024, 4.411, 15.939], [-7.916, 2.775, 16.627], [-3.151, 2.758, 16.58], [-0.81, 0.024, 16.601], [-5.519, 0.049, 16.6], [-8.784, 1.134, 17.334], [-4.03, 1.11, 17.276], [0.039, 3.836, 17.351], [-4.614, 3.874, 17.291], [-1.709, 5.274, 18.347], [-6.379, 5.328, 18.38], [-2.282, 2.559, 18.362], [-7.011, 2.62, 18.415], [-7.881, 0.962, 19.072], [-3.167, 0.932, 19.052], [-0.843, 3.65, 19.078], [-5.496, 3.648, 19.129], [-8.852, 4.822, 19.817], [-3.995, 4.758, 19.858], [0.055, 2.029, 19.839], [-4.648, 2.022, 19.723]]}, "structure_relaxed_in_r2scan": {"lattice_angstrom": [[0.0, 5.448, 0.0], [-9.436, 0.0, 0.0], [2.322, -2.17, 36.674]], "species": ["O", "O", "O", "Ga", "Ru", "Ru", "Ru", "Ru", "O", "O", "O", "O", "O", "O", "O", "O", "Al", "Al", "O", "Al", "O", "Al", "Al", "Al", "N", "N", "N", "N", "N", "N", "Ga", "Ga", "Ga", "Ga", "Ga", "Ga", "N", "N", "N", "N", "N", "N", "Al", "Al", "Al", "Al", "Al", "Al", "N", "N", "N", "N", "N", "N", "Ga", "Ga", "Ga", "Ga", "Ga", "Ga", "N", "N", "N", "N", "N", "N", "Al", "Al", "Al", "Al", "Al", "Al", "N", "N", "N", "N", "N", "N", "Ga", "Ga", "Ga", "Ga", "Ga", "Ga", "N", "N", "N", "N", "N", "N", "Al", "Al", "Al", "Al", "Al", "Al", "N", "N", "N", "N", "N", "N", "Ga", "Ga", "Ga", "Ga", "Ga", "Ga", "Al", "N", "N", "N", "N", "N", "N", "Al", "Al", "Al", "Al", "Al", "Ga", "N", "N", "N", "N", "N", "Ga", "Ga", "N", "Ga", "Ga", "Ga", "O", "Ga", "O", "O", "O", "Al", "O", "O", "O", "O", "Ru", "Ru", "Ru", "Ru", "O", "O", "O", "O", "O", "O", "O", "O", "Ru", "Ru", "Ru", "Ru", "O", "O", "O", "O", "O", "O", "O", "O", "Ru", "Ru", "Ru", "Ru", "O", "O", "O", "O"], "cartesian_positions_angstrom": [[-9.266, 3.046, -15.785], [-4.674, 2.975, -15.761], [-3.804, 0.418, -15.581], [-8.657, 1.238, -15.399], [-7.759, 4.196, -15.259], [-3.011, 3.751, -15.084], [-5.52, 1.313, -14.982], [-2.311, 1.61, -14.977], [-6.302, 5.121, -14.478], [-0.74, 0.667, -14.455], [-7.358, 2.132, -14.279], [-3.834, 3.948, -13.195], [-8.193, 4.641, -12.957], [-4.947, 0.878, -12.853], [-2.652, 1.651, -12.821], [-1.549, 4.527, -12.652], [-6.287, 5.085, -12.588], [-0.167, 0.194, -12.523], [-9.397, 2.017, -12.571], [-7.827, 2.859, -12.504], [-6.14, 3.337, -12.486], [-3.203, 5.418, -12.387], [-4.588, 2.565, -12.35], [-1.477, 2.828, -12.184], [-6.331, 5.441, -10.645], [-0.041, 0.04, -10.55], [-3.189, 5.438, -10.503], [-7.854, 2.731, -10.533], [-4.627, 2.686, -10.468], [-1.574, 2.743, -10.36], [-6.279, 1.807, -9.926], [-7.892, 4.557, -9.909], [-4.767, 4.524, -9.873], [-9.392, 1.824, -9.832], [-1.582, 4.584, -9.815], [-3.123, 1.784, -9.765], [-6.289, 1.808, -7.927], [-7.872, 4.547, -7.918], [-4.735, 4.537, -7.901], [-9.427, 1.817, -7.865], [-1.58, 4.554, -7.856], [-3.142, 1.802, -7.829], [-7.853, 2.729, -7.341], [-6.304, 0.003, -7.336], [-4.73, 2.718, -7.327], [-1.564, 2.726, -7.309], [-9.434, 0.005, -7.312], [-3.16, 5.437, -7.294], [-6.295, 5.45, -5.431], [-7.858, 2.728, -5.432], [-3.154, 5.441, -5.403], [-4.724, 2.724, -5.424], [0.001, -0.001, -5.413], [-1.571, 2.724, -5.41], [-7.863, 4.539, -4.767], [-9.43, 1.818, -4.768], [-4.729, 4.537, -4.763], [-6.293, 1.815, -4.768], [-1.573, 4.54, -4.761], [-3.148, 1.817, -4.768], [-7.864, 4.54, -2.798], [-9.436, 1.816, -2.798], [-4.718, 4.54, -2.798], [-6.291, 1.816, -2.798], [-1.573, 4.54, -2.798], [-3.145, 1.816, -2.798], [-6.291, 5.448, -2.226], [-7.864, 2.724, -2.226], [-3.145, 5.448, -2.226], [-4.718, 2.724, -2.226], [0.0, 0.0, -2.226], [-1.573, 2.724, -2.226], [-6.291, 5.448, -0.334], [-7.864, 2.724, -0.334], [-3.145, 5.448, -0.334], [-4.718, 2.724, -0.334], [0.0, 0.0, -0.334], [-1.573, 2.724, -0.334], [-7.864, 4.54, 0.334], [-9.436, 1.816, 0.334], [-4.718, 4.54, 0.334], [-6.291, 1.816, 0.334], [-1.573, 4.54, 0.334], [-3.145, 1.816, 0.334], [-7.864, 4.54, 2.3], [-9.436, 1.816, 2.3], [-4.718, 4.54, 2.3], [-6.291, 1.816, 2.3], [-1.573, 4.54, 2.3], [-3.145, 1.816, 2.3], [-6.291, 5.448, 2.872], [-7.864, 2.724, 2.872], [-3.145, 5.448, 2.872], [-4.718, 2.724, 2.872], [0.0, 0.0, 2.872], [-1.573, 2.724, 2.872], [-6.301, 5.448, 4.765], [-7.868, 2.727, 4.772], [-3.142, 5.446, 4.771], [-4.726, 2.726, 4.768], [-0.001, 0.004, 4.79], [-1.567, 2.729, 4.766], [-7.861, 4.535, 5.44], [-9.437, 1.828, 5.44], [-4.727, 4.548, 5.411], [-6.301, 1.811, 5.425], [-1.574, 4.534, 5.434], [-3.142, 1.824, 5.398], [-1.602, 2.694, 8.004], [-3.146, 1.832, 7.348], [-4.728, 4.559, 7.37], [-9.441, 1.836, 7.419], [-7.859, 4.531, 7.419], [-6.3, 1.805, 7.387], [-1.583, 4.528, 7.428], [-9.43, 0.014, 7.934], [-3.166, 0.039, 7.909], [-4.722, 2.732, 7.904], [-6.29, 5.449, 7.992], [-7.845, 2.71, 8.017], [-1.618, 4.573, 10.241], [-9.449, 5.474, 9.815], [-4.719, 2.752, 9.749], [-3.152, 0.087, 9.8], [-7.804, 2.68, 9.937], [-6.272, 5.426, 9.916], [-4.635, 4.509, 10.438], [-7.87, 4.526, 10.495], [-1.654, 2.687, 9.974], [-9.42, 1.794, 10.623], [-6.169, 1.797, 10.595], [-3.333, 1.809, 10.676], [-4.867, 1.421, 12.049], [-0.487, 4.086, 12.741], [-8.411, 4.895, 12.212], [-4.115, 4.306, 12.211], [-9.254, 2.245, 12.374], [-5.354, 5.208, 13.06], [-6.811, 0.754, 13.458], [-6.326, 3.669, 13.435], [-1.682, 0.218, 13.052], [-1.929, 3.1, 13.303], [-3.028, 4.443, 14.091], [-5.527, 2.036, 14.189], [-7.815, 4.632, 14.205], [-0.766, 1.707, 14.102], [-4.604, 0.214, 14.702], [-4.057, 2.984, 14.866], [-8.829, 2.945, 14.869], [0.183, 0.225, 14.911], [-1.696, 1.575, 15.834], [-6.37, 1.733, 15.93], [-2.2, 4.344, 15.835], [-7.017, 4.407, 15.959], [-7.893, 2.742, 16.648], [-3.137, 2.733, 16.597], [-0.772, -0.001, 16.623], [-5.504, 0.036, 16.626], [-8.754, 1.082, 17.358], [-4.017, 1.069, 17.297], [0.073, 3.782, 17.362], [-4.601, 3.841, 17.306], [-1.7, 5.225, 18.355], [-6.364, 5.301, 18.404], [-2.255, 2.504, 18.365], [-6.986, 2.576, 18.432], [-7.855, 0.915, 19.117], [-3.108, 0.867, 19.067], [-0.828, 3.581, 19.07], [-5.454, 3.593, 19.139], [-8.911, 4.81, 19.839], [-3.963, 4.704, 19.868], [0.095, 2.0, 19.854], [-4.611, 1.97, 19.74]]}}], "notes_on_the_results": {"notes": ["in 2 of its 3 cells the two crystals have mixed, so the interface isn't abrupt: the barrier there is that of the mixed layer found, and not of the contact's own crystal and face, and the interface energy includes the heat of that reaction, as far as this thin cell and short search let it go", "the search could add or remove atoms at the chemical potentials given, as if from a reservoir, and the interface energy includes what that gained; had the two crystals been their only source, with pure elements left over or the alloy's proportions shifted, the same cells would give −0.03 J/m², or less if those elements reacted in turn"]}, "run_times": ["structure search with the learned potential PET-MAD, 3 runs (171 to 238 atoms): 531 to 1,585 s each on 16 vCPUs (AMD EPYC, Intel Xeon).", "r²SCAN relaxation in our DFT code, 3 runs (171 to 238 atoms): 381 to 787 s each on 16 vCPUs (AMD EPYC).", "r²SCAN single point in our DFT code (238 atoms): 1,789 s on 16 vCPUs (AMD EPYC).", "r²SCAN single point in our DFT code, 2 runs (171 to 174 atoms): 228 to 255 s each on 16 vCPUs (AMD EPYC)."]}